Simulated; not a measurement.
{"formula": "ZrTiFe2", "space_group": "Fm-3m", "property": "Bader charges", "method": {"name": "r²SCAN, with Bader's analysis of the density", "program": "our DFT code", "known_error": "In our tests on over 100 crystals, our DFT code's and VASP's mean charges of an element differed by 0.01 e in the median, and by about 0.3 e at most, in perchlorates, where our DFT code's match a calculation with all the electrons."}, "notes": ["A Bader charge is not an oxidation state: in a salt it's usually smaller, and in an alloy it also counts how the atoms share the space.", "Our own script averages the atoms' charges, and gives any maximum of the density on a bond between two like atoms of a non-metal or metalloid to those atoms.", "Electrons between the atoms, as in an electride, count as an atom's unless the density has a maximum there.", "The remaining notes are on the crystal's structure and ground state.", "r²SCAN puts the magnetic metals Cr, Fe and Co too low in energy beside many of their compounds, so one that has been made can seem unstable, most of all where that element is among its competing phases.", "r²SCAN can give a metal moments that are too large, or that the real one lacks, and can choose the wrong order."], "values": {"mean_charges_e": {"Zr": 1.23, "Ti": 1.15, "Fe": -1.19}, "mean_basin_volumes_Å3": {"Zr": 14.1, "Ti": 11.1, "Fe": 17.8}}, "structure": {"cell": {"a": 6.238}, "sites": [["Zr", "4a", 0, 0, 0], ["Ti", "4b", 0.5, 0.5, 0.5], ["Fe", "8c", 0.25, 0.25, 0.25]], "relaxed_in": "r²SCAN", "starting_structure": "a calculated one from the Alexandria database"}, "ground_state": {"method": "r²SCAN", "program": "our DFT code", "energy_above_hull_meV_per_atom": 105, "magnetic_order": "ferrimagnetic"}, "run_times": {"this_property": ["Our DFT code, r²SCAN single point with Bader charges (4 atoms, 3,456 k-points, spin-polarised): 42 s on 4 vCPUs (Intel Xeon)."]}}